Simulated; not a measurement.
{"formula": "In4I4Br", "space_group": "C2/m", "property": "electric field gradients and quadrupole couplings", "method": {"name": "r²SCAN+rVV10", "program": "dft", "known_error": "In our tests on 74 crystals, 83 quadrupole couplings of various elements lay typically 10% from the measured ones, and within 25% four times in five, though small ones can be far off."}, "notes": ["The gradients are for atoms at rest. Vzz is the tensor's principal value of largest size. A coupling is the size of eQVzz/h, for the isotope's tabulated quadrupole moment Q (Stone, IAEA, INDC(NDS)-0833, 2021). A site's number counts its element's sites in the structure's order.", "Spin–orbit coupling is left out, which can move the gradients at and beside In and I. In our tests it moved some heavy elements' by next to nothing, and Bi's in Bi₂Se₃ by over half."], "caution": "Some of these results are doubtful; see the notes after them.", "structure": {"cell": {"a": 15.011, "b": 4.621, "c": 11.454, "beta": 118.89}, "sites": [["In", "4i", 0.2026, 0, 0.3045], ["In", "4i", 0.4135, 0, 0.1109], ["I", "4i", 0.1979, 0, 0.8076], ["I", "4i", 0.3992, 0, 0.5885], ["Br", "2a", 0, 0, 0]], "relaxed_in": "r²SCAN+rVV10", "starting_structure": "a calculated one from the Alexandria database"}, "values": {"sites": {"In1": {"Vzz_1e21_V_per_m2": -1.1, "asymmetry": 0.7, "isotope": "115In", "quadrupole_coupling_size_MHz": 20.6, "highest_NQR_line_MHz": 3.3}, "In2": {"Vzz_1e21_V_per_m2": -0.58, "asymmetry": 0.81, "isotope": "115In", "quadrupole_coupling_size_MHz": 10.9, "highest_NQR_line_MHz": 1.71}, "I1": {"Vzz_1e21_V_per_m2": -18.3, "asymmetry": 0.21, "isotope": "127I", "quadrupole_coupling_size_MHz": 305, "highest_NQR_line_MHz": 90.7}, "I2": {"Vzz_1e21_V_per_m2": 21.1, "asymmetry": 0.12, "isotope": "127I", "quadrupole_coupling_size_MHz": 351, "highest_NQR_line_MHz": 105}, "Br": {"Vzz_1e21_V_per_m2": -5.76, "asymmetry": 0.48, "Vzz_axis": "at 74° to its shortest bond (to In)", "isotope": "79Br", "quadrupole_coupling_size_MHz": 43.0, "highest_NQR_line_MHz": 22.3}}}, "ground_state": {"method": "r²SCAN+rVV10", "program": "dft", "energy_above_hull_meV_per_atom": 108, "magnetic_order": "none"}, "notes_on_the_results": {"notes": ["By Löwdin's projections, Br's p orbital along the axis of Vzz holds 1.80 electrons, and the two across it 1.74 each on average. These counts move charge from anions to cations, so they compare only between sites with like neighbours, and to about 0.03 electron. In our tests an imbalance of under 0.2 electron followed the gradient poorly.", "At In1, In2, I1 and I2, a coarser mesh of k-points may change the gradient by up to a quarter, or by 0.04 × 10²¹ V/m² where it is small.", "Where the asymmetry is near 1, Vzz's sign and axis say little."]}, "run_times": {"this_property": ["r²SCAN+rVV10 single point with electric field gradients, 2 runs (9 atoms): 50 s (675 k-points) and 75 s (1,152 k-points) on 16 vCPUs (Intel Xeon).", "r²SCAN+rVV10 single point (9 atoms, 288 k-points): 12 s on 16 vCPUs (AMD EPYC).", "Together these used 37 vCPU-minutes."]}}